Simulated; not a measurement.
{"formula": "CaLa2Ru6P6", "space_group": "Immm", "property": "Bader charges", "method": {"name": "r²SCAN, with Bader's analysis of the density", "program": "our DFT code", "known_error": "In our tests on over 100 crystals, our DFT code's and VASP's mean charges of an element differed by 0.01 e in the median, and by about 0.3 e at most, in perchlorates, where our DFT code's match a calculation with all the electrons."}, "notes": ["A Bader charge is not an oxidation state: in a salt it's usually smaller, and in an alloy it also counts how the atoms share the space.", "Our own script averages the atoms' charges, and gives any maximum of the density on a bond between two like atoms of a non-metal or metalloid to those atoms.", "Electrons between the atoms, as in an electride, count as an atom's unless the density has a maximum there."], "values": {"mean_charges_e": {"Ca": 1.45, "La": 1.6, "Ru": -0.21, "P": -0.56}, "mean_basin_volumes_Å3": {"Ca": 13.6, "La": 21.2, "Ru": 16.6, "P": 17.6}}, "structure": {"cell": {"a": 4.032, "b": 10.736, "c": 12.08}, "sites": [["Ca", "2a", 0, 0, 0], ["La", "4i", 0, 0, 0.3347], ["Ru", "4h", 0, 0.2599, 0.5], ["Ru", "8l", 0, 0.2442, 0.1667], ["P", "4g", 0, 0.3482, 0], ["P", "8l", 0, 0.3602, 0.3291]], "relaxed_in": "r²SCAN", "starting_structure": "a calculated one, made by putting other elements into a structure from the Materials Project or the Crystallography Open Database and relaxing it with the learned potential PET-OMat"}, "ground_state": {"method": "r²SCAN", "program": "our DFT code", "energy_above_hull_meV_per_atom": 2, "magnetic_order": "none"}, "run_times": {"this_property": ["Our DFT code, r²SCAN single point with Bader charges (15 atoms, 324 k-points): 18 s on 16 vCPUs (AMD EPYC)."]}}